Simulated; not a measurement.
{"step": "H2* → 2 H*", "covered_by": "Si*, 21 in the cell, or 16.9 a nm²", "face": "tetragonal MoSi₂(112)", "about": "Part of a network of reactions for the thermal atomic layer deposition of MoSi2 on itself. The slab was cut from the crystal at rev-vdW-DF2's lattice (a = 3.215, c = 7.867 Å), and is 8.3 Å thick, with its lowest 57% of atoms held and Si outermost. In rev-vdW-DF2 it had the lowest surface energy of 19 endings of 9 low-index faces that aren't polar, each in its smallest cell, at chemical potentials midway between those of the film's equilibria with its two neighbouring solids. In rev-vdW-DF2's tests of this slab with Cl, CO and an adatom, a finer k-mesh than the energies' moved an energy of adsorption by up to 0.02 eV (1.8%), a wider cell (where the site was the same) by 0.03 eV (2.3%), and more held layers by 0.09 eV (7.4%), where the percentages are of those energies' mean size. Its outer atoms shift off their symmetric places, in patterns that lie within 0.02 eV a cell of one another. The film is taken to be this form of the crystal, though it may grow in another, or be amorphous.", "method": "Plane-wave PAW DFT in our DFT code. rev-vdW-DF2 made the structures and vibrations, from starts that learned potentials proposed, and r²SCAN+rVV10, optB88-vdW and RPBE are single points on those structures. optB88-vdW is close kin to rev-vdW-DF2, so their agreement shows little. RPBE has no dispersion, so it binds large fragments too weakly, to the slab and to each other. A star marks what is adsorbed. Energies are electronic, with no zero-point energy unless they say so. PET-MAD ran with D3 dispersion. The slab is Mo24Si60, with its lowest 48 atoms held, in a cell of 1.24 nm² by 27.5 Å, with a dipole correction. Its k-mesh is 2×2 shifted for structures and 3×3 for energies, which are extrapolated from a Gaussian smearing of 0.2 eV. Each energy had a search for lower electronic states. rev-vdW-DF2's also tested for a magnet, and the other methods have spin only where it found one. In a bond or a structure the slab's atoms are marked (s) and the layer's (l), and z is from the slab's highest atom under the layer alone. Atoms count as bonded within 1.22 times the sum of their covalent radii plus 0.1 Å, and hollows of different stacking aren't told apart. Wavenumbers are with the slab held still, so by the reduced mass the stretch of a bond to one of its atoms is too low, by up to about half where that atom is much the lighter. The layer is held still too, so the stretch of a heavy atom's bond to one of its light atoms can be several times too low. The layer serves as the surface. Its atoms stay near their places in the lowest arrangement found in which all touch the slab, and none of the slab's moves by over about 1.8 Å. Each energy is taken against that layer alone. Whatever the equation names is added to the whole layer. Whether such a layer would form, or last at a process's temperature, isn't tested here. Each reactant and product is at its lowest found, in a cell of its own with the whole layer. But H2* was sought by landing the free molecule, so a lower form may lie behind a barrier. A path may pass through such a form, and the values still count from the given one.", "the_layer_alone_in_rev-vdW-DF2": {"copies_by_their_bonds": {"Si to 1 Si": 10, "Si to 1 Mo and 2 Si": 5, "Si to 1 Mo and 3 Si": 2, "no bond to the slab": 2, "Si to 1 Mo and 1 Si": 1, "Si to 1 Mo and 4 Si": 1}, "contacts_of_bonding_length_between_copies": {"Si–Si": 33}, "it_rebuilds_the_face": "It moves atoms of the slab by up to about 1.6 Å."}, "search": "The learned potential PET-MAD began 18 scans and 40 guesses with the bonds half made, and refined the lowest. DFT tried 2 of its lowest paths, and a lower one may exist. Moves between sites are taken to be faster than the step.", "known_errors": ["Against 15 barriers of small molecules on Ru, Rh, Ir and NiAl, derived from measurements (three are those of functionals that match molecular beams, one of them RPBE), the mean absolute error was 0.41 eV (46% of the mean size) in rev-vdW-DF2, 0.50 (55%) in r²SCAN+rVV10, 0.35 (39%) in optB88-vdW and 0.16 (18%) in RPBE. On average rev-vdW-DF2 put the 7 from the gas 0.56 eV (77%) too low, the 5 splittings on the surface 0.29 eV (31%) too low and the 3 recombinations 0.28 eV (22%) too high. In rev-vdW-DF2, 29 differences between them of over 0.2 eV (0.87 on average) were 58% off, and 86% had the right sign. So rev-vdW-DF2 missed our pass mark (0.2 eV and 25%, with differences under 50% off and 85% right in sign). RPBE met it. Trends between faces are barely tested. No measured case had a halogen, a precursor or a large ligand, or was on Mo or a silicide.", "That check is of clean faces. Among spectators only two values were checked, water's binding among O on Ru and CO's barrier to burning among O on Rh (with 0.44 of a layer, against the measured 0.5), and the mean absolute error was 0.18 eV (20% of the mean size) in rev-vdW-DF2, 0.33 (37%) in r²SCAN+rVV10, 0.18 (21%) in optB88-vdW and 0.27 (30%) in RPBE. These are too few for a pass.", "A lower arrangement may exist. A fragment that is no step's reactant has seldom had such a start.", "Of 161 random states and tops on covered faces, a search twice as long from another seed found one lower by over 0.1 eV for 29 (18%), by 1.12 eV at most, and only a higher one for 25. It found one for 1 of the 2 that had none.", "In 14 random cases with no spin in the narrower cells, VASP's r²SCAN+rVV10 gave the saddles' heights over their two ends within 0.008 eV of this program's on average (1.0% of their mean size), and 0.04 eV at worst."], "outcome": "The top is a saddle that was converged on DFT's forces, with a negative curvature along its mode. DFT relaxations from its two sides gave the structures before and after it. Those could stop at 0.05 eV/Å, so either may be a shelf and no true minimum.", "top_above_the_reactants_eV": {"covered": {"rev-vdW-DF2": 0.76, "r²SCAN+rVV10": 0.77, "optB88-vdW": 0.81, "RPBE": 0.77, "range": "0.05 eV, 6% of their mean size (0.05 eV without RPBE)"}, "clean": {"rev-vdW-DF2": 0.7, "r²SCAN+rVV10": 0.66, "optB88-vdW": 0.76, "RPBE": 0.78}}, "top_above_the_free_molecule_eV": {"covered": {"rev-vdW-DF2": 0.67, "r²SCAN+rVV10": 0.69, "optB88-vdW": 0.71, "RPBE": 0.81, "range": "0.14 eV, 19% of their mean size (0.04 eV without RPBE)", "signs": "agree"}, "clean": {"rev-vdW-DF2": 0.64, "r²SCAN+rVV10": 0.61, "optB88-vdW": 0.69, "RPBE": 0.8}}, "top_above_the_products_eV": {"covered": {"rev-vdW-DF2": 2.08, "r²SCAN+rVV10": 2.33, "optB88-vdW": 2.18, "RPBE": 2.0, "range": "0.33 eV, 15% of their mean size (0.25 eV without RPBE)"}, "clean": {"rev-vdW-DF2": 1.68, "r²SCAN+rVV10": 1.86, "optB88-vdW": 1.76, "RPBE": 1.75}}, "reaction_energy_eV": {"covered": {"rev-vdW-DF2": -1.32, "r²SCAN+rVV10": -1.57, "optB88-vdW": -1.37, "RPBE": -1.23, "range": "0.34 eV, 25% of their mean size (0.25 eV without RPBE)", "signs": "agree"}, "clean": {"rev-vdW-DF2": -0.98, "r²SCAN+rVV10": -1.19, "optB88-vdW": -1.0, "RPBE": -0.97}}, "rise_of_the_top_from_the_clean_face_eV": {"rev-vdW-DF2": 0.04, "r²SCAN+rVV10": 0.08, "optB88-vdW": 0.02, "RPBE": 0.0, "range": "0.08 eV, of values near zero (0.06 eV without RPBE)", "signs": "too near zero to tell"}, "rates": {"about": "By transition-state theory, at kT/h over the highest in free energy of the top and the two sides, with no tunnelling, diffusion or count of equivalent paths. Where two fragments meet, a constant is per site, and is to be multiplied by both coverages. The adsorbate's atoms vibrate harmonically on a rigid slab, with imaginary modes and those under 50 cm⁻¹ raised to that, which understates the entropy of what is loosely bound. They leave out the layer's own vibrations and the entropy of its arrangements.", "°C": [200, 300, 400], "forward": {"rev-vdW-DF2_zero_point_change_to_the_top_eV": -0.05, "rev-vdW-DF2_prefactor_over_the_top_at_300_°C_per_s": "1.1e+11", "log10_rate_constant_per_s": {"rev-vdW-DF2": [3.6, 4.8, 5.6], "r²SCAN+rVV10": [3.5, 4.7, 5.5], "optB88-vdW": [3.1, 4.3, 5.2], "RPBE": [3.5, 4.7, 5.5], "range": [0.5, 0.5, 0.4], "range_without_RPBE": [0.5, 0.5, 0.4]}}, "backward": {"rev-vdW-DF2_zero_point_change_to_the_top_eV": -0.12, "rev-vdW-DF2_prefactor_over_the_top_at_300_°C_per_s": "8.8e+12", "log10_rate_constant_per_s": {"rev-vdW-DF2": [-8.0, -4.3, -1.7], "r²SCAN+rVV10": [-10.6, -6.5, -3.5], "optB88-vdW": [-9.0, -5.1, -2.4], "RPBE": [-7.1, -3.6, -1.1], "range": [3.5, 2.9, 2.4], "range_without_RPBE": [2.6, 2.2, 1.8]}}, "from_the_gas": {"about": "Of an ideal gas that is trapped at every collision, and then either leaves or takes this step, on 15 sites a nm².", "collisions_per_site_and_s_at_10_Pa": [57000.0, 52000.0, 48000.0], "log10_chance_per_collision": {"rev-vdW-DF2": [-8.7, -7.5, -6.6], "r²SCAN+rVV10": [-8.8, -7.6, -6.7], "optB88-vdW": [-9.1, -7.8, -6.9], "RPBE": [-10.1, -8.6, -7.6], "range": [1.4, 1.1, 1.0], "range_without_RPBE": [0.4, 0.3, 0.3]}}}, "in_rev-vdW-DF2": {"apart": {"H2*": "no bond to the slab", "H*": "H to 1 Si"}, "along_the_path": {"before": {"eV_against_the_top_on_the_structures_mesh": -0.73, "parting_H1–H2_Å": 0.75, "bonded": "no bond to the slab"}, "top": {"eV_against_the_top_on_the_structures_mesh": 0.0, "parting_H1–H2_Å": 0.98, "bonded": "H to 1 Si (×2)"}, "after": {"eV_against_the_top_on_the_structures_mesh": -0.98, "parting_H1–H2_Å": 2.44, "bonded": "H to 1 Si (×2)"}}, "at_the_top": {"bonds_to_the_slab_Å": {"H1–Si(l)": [1.84], "H2–Si(l)": [1.84]}, "own_bonds_Å": {"H1–H2": 0.98}, "bader_charge_e": -0.3, "bader_charges_e": {"H1": -0.14, "H2": -0.16}, "work_function_eV": {"the_layer_alone": 4.62, "with_it": 4.64}, "wavenumbers_cm-1": "812i 423 705 917 1116 1146", "structure_Å": "H1 0.00 0.00 3.45; H2 0.61 0.76 3.50; Si(l) -0.97 -0.99 2.25; Si(l) 1.53 1.87 2.35"}}, "doubts": ["Some of these results are doubtful; see the notes after them."], "notes_on_the_results": {"doubts": ["H2* moves distant atoms of the slab or the layer by up to 0.57 Å, so its energy may include a change of the face itself.", "H* moves distant atoms of the slab or the layer by up to 0.57 Å, so its energy may include a change of the face itself.", "The top moves distant atoms of the slab or the layer by up to 1.04 Å, so its energy may include a change of the face itself.", "The top is taken against the reactant's rearranged layer too."]}, "run_times": ["a search for a fragment's layers with the learned potential PET-MAD (113 atoms): 2,237 s on 16 vCPUs (AMD EPYC).", "anneals by molecular dynamics, and relaxations with a learned potential, and not DFT (105 atoms): 147 s on one shared H100.", "relaxations with a learned potential, and not DFT (105 atoms): 1 s on one shared H100.", "rev-vdW-DF2 relaxation of a slab in our DFT code, 5 runs (105 atoms): 83 to 155 s each on 16 vCPUs (AMD EPYC).", "rev-vdW-DF2 single point on a slab in our DFT code, with a search for lower electronic states, 6 runs (105 to 107 atoms): 18 to 290 s each on 16 vCPUs (AMD EPYC).", "a search for a fragment's poses with the learned potential PET-MAD (107 atoms): 169 s on 16 vCPUs (Intel Xeon).", "a search for a step's saddles with the learned potential PET-MAD (107 atoms): 2,046 s on 16 vCPUs (AMD EPYC).", "rev-vdW-DF2 search for a saddle and its ends in our DFT code, with the learned potential PET-MAD choosing the steps (107 atoms): 1,136 s on 16 vCPUs (Intel Xeon).", "r²SCAN+rVV10 single point on a slab in our DFT code, with a search for lower electronic states, 3 runs (105 to 107 atoms): 148 to 304 s each on 16 vCPUs (AMD EPYC, Intel Xeon).", "optB88-vdW single point on a slab in our DFT code, with a search for lower electronic states, 3 runs (105 to 107 atoms): 37 to 190 s each on 16 vCPUs (AMD EPYC, Intel Xeon).", "RPBE single point on a slab in our DFT code, with a search for lower electronic states, 3 runs (105 to 107 atoms): 29 to 96 s each on 16 vCPUs (AMD EPYC, Intel Xeon).", "rev-vdW-DF2 force constants of an adsorbate by finite differences in our DFT code (107 atoms): 211 s on 16 vCPUs (AMD EPYC)."]}